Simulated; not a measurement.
{"formula": "Ba2LaAg3O6", "space_group": "P4/mmm", "property": "band gap", "method": {"name": "HSE06, without phonons or spin–orbit coupling", "program": "dft", "known_error": "In our tests HSE06 closed several narrow gaps, of up to 0.3 eV, and an optical one of 0.75 eV. A zero can also be false where the real crystal has a lower symmetry."}, "notes": ["The calculation keeps the crystal's symmetry, so it could miss a gap that needs orbitals or charges to order, or atoms to pair."], "caution": "The crystal's structure or ground state is in some doubt; see the notes after the results.", "structure": {"cell": {"a": 4.118, "c": 12.474}, "sites": [["Ag", "1a", 0, 0, 0], ["Ag", "2g", 0, 0, 0.3626], ["Ba", "2h", 0.5, 0.5, 0.2007], ["La", "1d", 0.5, 0.5, 0.5], ["O", "2g", 0, 0, 0.162], ["O", "4i", 0, 0.5, 0.3766]], "relaxed_in": "r²SCAN", "starting_structure": "a calculated one from the Alexandria database"}, "values": {"band_gap_eV": 0.0}, "ground_state": {"method": "r²SCAN", "program": "dft", "energy_above_hull_meV_per_atom": 81, "band_gap_eV": 0.0, "magnetic_order": "none"}, "notes_on_the_results": {"notes": ["The remaining notes are on the crystal's structure and ground state.", "By the formula's charges, there are holes on its Ag or its anions, which r²SCAN may spread too far. So the real crystal may have moments or a gap, as most other salts with such holes do in our calculations."]}, "run_times": {"this_property": ["HSE06 single point with band energies (12 atoms, 147 k-points, bands at 6 k-points): 1.9 min on 16 vCPUs (Intel Xeon).", "HSE06 single point (12 atoms, 147 k-points): 29 s on 16 vCPUs (Intel Xeon).", "Together these used 38 vCPU-minutes."]}}